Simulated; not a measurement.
{"formula": "RbAgYCl5", "space_group": "C2/c", "property": "electric field gradients and quadrupole couplings", "method": {"name": "r²SCAN+rVV10", "program": "dft", "known_error": "In our tests on 74 crystals, 83 quadrupole couplings of various elements lay typically 10% from the measured ones, and within 25% four times in five, though small ones can be far off."}, "notes": ["The gradients are for atoms at rest. Vzz is the tensor's principal value of largest size. A coupling is the size of eQVzz/h, for the isotope's tabulated quadrupole moment Q (Stone, IAEA, INDC(NDS)-0833, 2021). A site's number counts its element's sites in the structure's order.", "The remaining notes are on the crystal's structure and ground state.", "r²SCAN+rVV10 puts Cu's and Ag's filled d levels too high, so such a compound's gap is typically 1 to 2 eV too narrow, and can close."], "structure": {"cell": {"a": 8.397, "b": 12.136, "c": 9.745, "beta": 106.89}, "sites": [["Rb", "4e", 0, 0.3557, 0.25], ["Ag", "4e", 0, 0.669, 0.25], ["Y", "4a", 0, 0, 0], ["Cl", "4e", 0, 0.0847, 0.25], ["Cl", "8f", 0.1128, 0.1938, 0.5991], ["Cl", "8f", 0.1897, 0.4364, 0.9643]], "relaxed_in": "r²SCAN+rVV10", "starting_structure": "a calculated one from the Alexandria database"}, "values": {"sites": {"Rb": {"Vzz_1e21_V_per_m2": -3.65, "asymmetry": 0.76, "isotope": "87Rb", "quadrupole_coupling_size_MHz": 11.8, "highest_NQR_line_MHz": 6.44}, "Ag": {"Vzz_1e21_V_per_m2": 4.74, "asymmetry": 0.76}, "Y": {"Vzz_1e21_V_per_m2": 3.66, "asymmetry": 0.69}, "Cl1": {"Vzz_1e21_V_per_m2": 5.11, "asymmetry": 0.57, "Vzz_axis": "at 23° to its shortest bond (to Y)", "isotope": "35Cl", "quadrupole_coupling_size_MHz": 10.1, "highest_NQR_line_MHz": 5.31}, "Cl2": {"Vzz_1e21_V_per_m2": 6.08, "asymmetry": 0.11, "Vzz_axis": "at 23° to its shortest bond (to Ag)", "isotope": "35Cl", "quadrupole_coupling_size_MHz": 12.0, "highest_NQR_line_MHz": 6.02}, "Cl3": {"Vzz_1e21_V_per_m2": 6.51, "asymmetry": 0.59, "Vzz_axis": "at 14° to its shortest bond (to Ag)", "isotope": "35Cl", "quadrupole_coupling_size_MHz": 12.9, "highest_NQR_line_MHz": 6.79}}}, "ground_state": {"method": "r²SCAN+rVV10", "program": "dft", "energy_above_hull_meV_per_atom": 52, "magnetic_order": "none"}, "notes_on_the_results": {"notes": ["By Löwdin's projections, Cl1's p orbital along the axis of Vzz holds 1.76 electrons, and the two across it 1.87 each on average; Cl2's p orbital along the axis of Vzz holds 1.80 electrons, and the two across it 1.89 each on average; Cl3's p orbital along the axis of Vzz holds 1.80 electrons, and the two across it 1.89 each on average. These counts move charge from anions to cations, so they compare only between sites with like neighbours, and to about 0.03 electron. In our tests an imbalance of under 0.2 electron followed the gradient poorly."]}, "run_times": {"this_property": ["r²SCAN+rVV10 single point with electric field gradients (16 atoms, 100 k-points): 16 s on 16 vCPUs (Intel Xeon).", "r²SCAN+rVV10 single point (16 atoms, 100 k-points): 24 s on 16 vCPUs (Intel Xeon).", "Together these used 11 vCPU-minutes."]}}